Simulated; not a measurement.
{"reaction": "HfBr4 + H2S → HfBr3(SH) + HBr", "what": "Exchange of Br in hafnium tetrabromide with H2S, in the gas", "ligands": {"SH": "sulfanyl"}, "about": "Each species is calculated as one uncharged molecule in vacuum, in its lowest form found, whatever its form in a real solid, liquid or vapour. Molecules are chosen to fill series, and some have never been made.", "series": ["Exchange of Br in MBr4 with H2S, in the gas", "Exchange of X in HfX4 with H2S, in the gas", "Exchange of Br in HfBr4 with a co-reactant, in the gas"], "method": {"program": "The DFT code, in Gaussian basis sets, with all electrons and scalar relativity (X2C).", "structures": "Shapes, conformers and spins were searched with the learned potential OrbMol-v2. The lowest few of each spin were then relaxed in PBE0-D3(BJ), which also gave the harmonic vibrations. That used x2c-TZVPPall on C and H, and the energies' basis on other atoms.", "energies": "Single points on those structures, each with a search for lower electronic states, in x2c-TZVPPall (quadruple zeta from K on) with added diffuse functions, and with no counterpoise correction. Open shells are unrestricted, and so is a singlet where that lowers it. Each species has the spin that is lowest in ωB97M-V, which is the main method. ωB97M(2) is a double hybrid.", "CCSD(T)": "On restricted Hartree–Fock orbitals, in x2c-TZVPPall, plus MP2's change on going to x2c-QZVPPall with added diffuse functions. Hf to Hg instead have cc-pwCVTZ-PP and cc-pwCVQZ-PP, with core potentials. The valence is correlated, with any shells just under it, and the rest is frozen. It isn't extrapolated to a complete basis.", "thermal_terms": "An ideal gas at 1 bar, of rigid rotors with PBE0-D3(BJ)'s unscaled harmonic vibrations. The entropy of modes under about 100 cm⁻¹ is damped by Grimme's formula. Only one conformer counts, so entropies and free energies of floppy molecules are rough. All the methods share these terms, and the spin–orbit shift.", "charges_and_bond_orders": "Intrinsic charges and spin populations come from the DFT code's own form of intrinsic atomic orbitals, and bond orders are Wiberg–Mayer indices in similar orbitals.", "spin_orbit_coupling": "Its shift is that of self-consistent two-component PBE0, in a triple-zeta basis with spin–orbit core potentials on heavy atoms. A light degenerate radical has its first-order lowering instead, and a free F, Cl or Br atom has its hydride's shift plus that lowering (an atom's from the DFT code's built-in PBE atom)."}, "check_against_measurements": "This reaction counts as unchecked, as the check had too few cases like it. On 30 measured exchange enthalpies (nearly all the mean, per ligand, of replacing all of a centre's halides, methyls or hydrides with HF or water), ωB97M-V is off by a mean of 5 kJ/mol (11%), and passes the marks that were set beforehand.", "check_of_the_search": "Of 139 random reactions that were searched again, with 2.5 times the effort and other random starts, 0 of 263 species and 2 of 32 saddles came out over 4 kJ/mol lower. The largest fall in a barrier was 41 kJ/mol (13%). The reaction enthalpies moved by a mean of 0.1 kJ/mol (0.04%). That leaves out 1 whose repeat hadn't ended.", "products_less_reactants": {"enthalpy_at_298_K_kJ_per_mol": {"ωB97M-V": 64.0, "PBE0-D3(BJ)": 62.0, "r²SCAN-D4": 63.2, "ωB97M(2)": 67.5, "CCSD(T)": 66.3}, "agreement": "The 5 values agree on its sign. They span 5 kJ/mol, or 8% of ωB97M-V's.", "its_parts_kJ_per_mol": {"ωB97M-V electronic energy": 66.7, "spin–orbit shift": 0.2, "PBE0-D3(BJ) zero-point energy": -3.6, "heating to 298 K": 0.7}, "PBE0-D3(BJ)_entropy_at_298_K_J_per_mol_K": 22, "ωB97M-V_Gibbs_energy_at_1_bar_kJ_per_mol": {"298 K": 57, "500 K": 52, "700 K": 47}, "D3(BJ)_dispersion's_part_of_PBE0's_value_kJ_per_mol": -1.1}, "barrier": {"path": "One step, in the reactant's spin, in which one molecule of the co-reactant binds to the centre, and passes a hydrogen to the leaving ligand's donor atom. No other mechanism was searched, and one may be faster. Any complex of the two reactants isn't calculated here. Where a Lewis acid meets a base such as NH3 or H2O, the barrier from their complex can be higher by 100 kJ/mol or more.", "search": "It's the lowest found in 16 tries with the learned potential OrbMol-v2, refined in PBE0-D3(BJ). It was followed downhill to both sides in PBE0-D3(BJ) too.", "check_against_measurements": "This kind of step is unchecked, as the check had no such case. A check on 9 measured activation energies (of β-hydride elimination from alkyls of B, Al and Ga, and of the decay of SiH4, Si2H6 and GeH4) missed its marks, as only 5 gave a saddle in PBE0. With ωB97M-V added for such saddles, 9 of the same cases give one, and ωB97M-V is off by a mean of 10 kJ/mol (6.3%), and most on Si2H6, whose saddle lies under its products. Its changes between like molecules are 83% off, and too few are clear for a verdict.", "from_the_separate_reactants_to_the_saddle_without_tunnelling": {"enthalpy_at_298_K_kJ_per_mol": {"ωB97M-V": 70.6, "PBE0-D3(BJ)": 54.7, "r²SCAN-D4": 57.3, "ωB97M(2)": 73.9, "CCSD(T)": 72.4}, "agreement": "The 5 values agree on its sign. They span 19 kJ/mol, or 27% of ωB97M-V's.", "its_parts_kJ_per_mol": {"ωB97M-V electronic energy": 75.4, "spin–orbit shift": 0.4, "PBE0-D3(BJ) zero-point energy": -2.2, "heating to 298 K": -3.0}, "PBE0-D3(BJ)_entropy_at_298_K_J_per_mol_K": -131, "ωB97M-V_Gibbs_energy_at_1_bar_kJ_per_mol": {"298 K": 110, "500 K": 137, "700 K": 164}, "D3(BJ)_dispersion's_part_of_PBE0's_value_kJ_per_mol": -14.4}, "saddle_in_PBE0-D3(BJ)": {"imaginary_wavenumber_cm⁻¹": 93, "breaking": [{"bond": "S–H", "length_Å": 1.914, "order": 0.25}, {"bond": "Hf–Br", "length_Å": 3.033, "order": 0.27}], "forming": [{"bond": "Br–H", "length_Å": 1.533, "order": 0.68}, {"bond": "Hf–S", "length_Å": 2.513, "order": 0.8}], "moving_hydrogen's_intrinsic_charge_e": 0.15, "centre's_intrinsic_charge_e": 1.05, "atoms_Å": "Hf 0.000 0.000 0.000; Br -0.463 -2.105 -1.181; Br 2.411 0.202 -0.452; Br 0.267 2.816 1.095; Br -0.700 -0.592 2.280; S -1.555 1.441 -1.349; H -0.640 2.587 -0.119; H -0.650 1.514 -2.345"}}, "rates": {"method": "Transition-state theory for this one path, with no tunnelling or recrossing, for a free precursor molecule in 100 Pa of the co-reactant. It's capped where the step or its reverse would outrun the collisions of hard spheres 5 Å across. Where the two bind by over about 90 kJ/mol, most of the precursor can be held as their complex, and reacts more slowly than this. It's the forward rate alone, in the high-pressure limit, so a small molecule at a reactor's pressure can be far slower, and a surface far faster. The rates aren't checked against measurements, and an error of 10 kJ/mol changes one 8-fold at 300 °C. The methods share their entropies, whose error can be tenfold too, and isn't in the spread.", "200 °C": {"log10_of_the_rate_per_s": {"ωB97M-V": -4.7, "PBE0-D3(BJ)": -3.0, "r²SCAN-D4": -3.3, "ωB97M(2)": -5.1, "CCSD(T)": -4.9}, "spread_across_methods_in_powers_of_ten": 2.1, "in_ωB97M-V": {"set_by": "the saddle", "ΔH_kJ_per_mol": 72, "log10_of_the_prefactor_of_exp(−ΔH/RT)_per_s": 3.2}}, "300 °C": {"log10_of_the_rate_per_s": {"ωB97M-V": -3.3, "PBE0-D3(BJ)": -1.9, "r²SCAN-D4": -2.1, "ωB97M(2)": -3.6, "CCSD(T)": -3.5}, "spread_across_methods_in_powers_of_ten": 1.8, "in_ωB97M-V": {"set_by": "the saddle", "ΔH_kJ_per_mol": 73, "log10_of_the_prefactor_of_exp(−ΔH/RT)_per_s": 3.3}}, "400 °C": {"log10_of_the_rate_per_s": {"ωB97M-V": -2.3, "PBE0-D3(BJ)": -1.1, "r²SCAN-D4": -1.3, "ωB97M(2)": -2.6, "CCSD(T)": -2.4}, "spread_across_methods_in_powers_of_ten": 1.5, "in_ωB97M-V": {"set_by": "the saddle", "ΔH_kJ_per_mol": 74, "log10_of_the_prefactor_of_exp(−ΔH/RT)_per_s": 3.4}}}, "species": [{"species": "HfBr4", "name": "hafnium tetrabromide", "formula": "Br4Hf", "spin": "singlet", "starts_relaxed": {"by the learned potential": 16, "by DFT, until clearly higher": 3}, "in_PBE0-D3(BJ)": {"bonds_to_the_centre": [{"ligand": "Br", "count": 4, "distances_Å": {"Hf–Br": 2.448}, "bond_order": 1.13, "relaxed_force_constant_N_per_m": 223, "ligand's_intrinsic_charge_e": -0.26}], "angles_degrees": {"Br–Hf–Br": [109, 110]}, "centre's_charge_e": {"intrinsic": 1.05, "Bader": 2.27}, "dipole_moment_D": 0.0, "highest_filled_level_eV": -8.84, "orbital_gap_eV": 6.58, "zero_point_energy_kJ_per_mol": 8.3, "entropy_at_298_K_J_per_mol_K": 402, "strongest_harmonic_infrared_bands_[cm⁻¹,km/mol]": [[275, 135]], "atoms_Å": "Hf 0.000 0.000 0.000; Br -1.621 -1.117 -1.455; Br 2.182 0.061 -1.109; Br -0.751 2.286 0.452; Br 0.190 -1.232 2.108"}}, {"species": "H2S", "name": "hydrogen sulfide", "formula": "H2S", "smiles": "S", "spin": "singlet"}, {"species": "HfBr3(SH)", "name": "tribromo(sulfanyl)hafnium", "formula": "HBr3HfS", "spin": "singlet", "starts_relaxed": {"by the learned potential": 24, "by DFT, until clearly higher": 3}, "in_PBE0-D3(BJ)": {"bonds_to_the_centre": [{"ligand": "Br", "count": 3, "distances_Å": {"Hf–Br": 2.457}, "bond_order": 1.09, "relaxed_force_constant_N_per_m": 216, "ligand's_intrinsic_charge_e": -0.28}, {"ligand": "SH", "count": 1, "distances_Å": {"Hf–S": 2.394}, "bond_order": 1.14, "relaxed_force_constant_N_per_m": 217, "ligand's_intrinsic_charge_e": -0.24}], "angles_degrees": {"Br–Hf–Br": [109, 112], "Br–Hf–S": [105, 109]}, "centre's_charge_e": {"intrinsic": 1.05, "Bader": 2.25}, "dipole_moment_D": 0.52, "highest_filled_level_eV": -8.12, "orbital_gap_eV": 5.75, "zero_point_energy_kJ_per_mol": 28.7, "entropy_at_298_K_J_per_mol_K": 432, "strongest_harmonic_infrared_bands_[cm⁻¹,km/mol]": [[125, 18], [274, 91], [360, 36], [504, 18], [2664, 8]], "atoms_Å": "Hf 0.000 0.000 0.000; Br -1.556 -1.377 -1.311; Br 1.900 -1.390 0.703; Br -1.109 1.073 1.900; S 0.801 1.799 -1.360; H 1.339 0.917 -2.228"}}, {"species": "HBr", "name": "hydrogen bromide", "formula": "HBr", "smiles": "Br", "spin": "singlet"}], "run_times": ["search over shapes, conformers and spins, with the learned potential OrbMol-v2, 4 runs (2 to 6 atoms): 10 to 32 s each on 4 vCPUs (AMD EPYC).", "PBE0-D3(BJ) relaxations and vibrations, in the DFT code, 2 runs (5 to 6 atoms): 403 to 653 s each on 8 vCPUs (AMD EPYC).", "single points in four functionals, with PBE0's charges and bond orders, in the DFT code, 3 runs (5 to 8 atoms): 71 to 146 s each on 8 vCPUs (AMD EPYC).", "PBE0-D3(BJ) relaxations and vibrations, in the DFT code, 2 runs (2 to 3 atoms): 6 to 8 s each on 4 vCPUs (AMD EPYC).", "single points in four functionals, with PBE0's charges and bond orders, in the DFT code, 2 runs (2 to 3 atoms): 10 s each on 4 vCPUs (AMD EPYC).", "PBE0 single points without and with spin–orbit coupling, in the DFT code, 4 runs (2 to 6 atoms): 3 to 14 s each on 4 vCPUs (AMD EPYC).", "CCSD(T) in a triple-zeta basis, and MP2 in a quadruple-zeta one, in the DFT code, 3 runs (5 to 8 atoms): 119 to 526 s each on 16 vCPUs (AMD EPYC).", "CCSD(T) in a triple-zeta basis, and MP2 in a quadruple-zeta one, in the DFT code, 2 runs (2 to 3 atoms): 3 to 7 s each on 4 vCPUs (AMD EPYC).", "search for the saddle point, with the learned potential OrbMol-v2 (8 atoms): 72 s on 4 vCPUs (AMD EPYC).", "PBE0-D3(BJ) saddle search and vibrations, in the DFT code (8 atoms): 1,431 s on 8 vCPUs (AMD EPYC).", "PBE0 single points without and with spin–orbit coupling, in the DFT code (8 atoms): 22 s on 8 vCPUs (AMD EPYC)."]}